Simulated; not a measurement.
{"material": "amorphous Zn₀.₆Ti₀.₄O₁.₄ on GaN", "family": "amorphous insulators on GaN and silicon carbide", "design": {"channel": "GaN", "host": "Zn", "guest": "Ti", "share": 0.4, "nitrogen": 0}, "what": "one cell of amorphous Zn₀.₆Ti₀.₄O₁.₄", "formula": "Ti20Zn30O70", "method": "Quenched from the melt with the learned potential PET-MAD, which also gave the vibrations, and relaxed with its cell in r²SCAN (our DFT code). The gap with vibrations is from one snapshot, so its difference from the gap at rest is noisy. A gap is at Γ. It passes over one filled level for every 20 anions, and up to as many empty ones that are spread over fewer than ten atoms. The optical permittivity is from r²SCAN in VASP.", "check_against_measurements": {"summary": "Barriers for holes were compared with 18 photoemission values from three groups, mostly of simple oxides on GaN. A change of insulator within one group's values was 0.63 eV off, against 1.03 eV for predicting no change, but among the metal oxides alone it was hardly better than predicting no change. Barriers for electrons failed the same check (1.6 eV off, no better than no change), and oxynitrides, the interface's own dipole and the other properties are unchecked.", "properties": {"barrier for holes": {"bar": "missed, with an error in a change of 0.63 eV, where 0.5 was allowed and predicting no change gives 1.03", "least_change_taken_as_resolved": "0.65 eV"}}, "failed": {"barrier for electrons": "an error in a change of 1.63 eV, against a bar of 0.50 and 1.60 for predicting no change"}}, "known_limit": "Against 12 measured cases on GaN and SiC, ten of this method's conduction edges were within about 0.8 eV, as often high as low. MgO's was about 3 eV too low, and that of an oxide of Al and Ti 1.5 eV too high. So a change in the barrier for electrons between insulators was no better than predicting none.", "caveats": ["By our own rule, a cell is partly crystallised if its cations' strongest Bragg peak is over half a perfect crystal's. Glassy ones have 0.15 to 0.4 of it, and some lie between.", "The hybrid's gaps of these glasses can miss those of real films by about 2 eV either way. Silica's is 9.9 eV against a measured 8.9 (Afanas'ev and Stesmans, 2000), and MgO's barriers on GaN are 2.3 eV for holes and 0.1 for electrons, against a measured 1.2 and 2.8 (Supardan and colleagues, 2019)."], "quench_ps": 14.7, "partly_crystallised": false, "density_g_cm3": 4.033, "optical_permittivity_zz": 3.788, "gap_ev": {"r2scan": 3.087, "hse06": 4.345, "dielectric_dependent_pbe0": 5.227, "dielectric_dependent_pbe0_with_vibrations": 5.064}, "cations": {"Ti": {"anions_around": 4.95, "median_bond_angstrom": 1.879}, "Zn": {"anions_around": 3.8, "median_bond_angstrom": 1.961}}, "largest_force_left_ev_angstrom": 0.043, "structure_from_learned_potential": {"lattice_angstrom": [[11.879, 0.0, 0.0], [0.0, 11.879, 0.0], [0.0, 0.0, 11.879]], "sites_fractional": [["Ti", 0.1221, 0.3569, 0.0458], ["O", 0.226, 0.8551, 0.9511], ["Ti", 0.2612, 0.4493, 0.4732], ["O", 0.1004, 0.205, 0.7592], ["O", 0.6321, 0.5986, 0.0984], ["O", 0.1937, 0.3668, 0.9024], ["O", 0.5048, 0.915, 0.8596], ["Zn", 0.7528, 0.959, 0.6156], ["O", 0.735, 0.259, 0.6061], ["Ti", 0.3237, 0.9631, 0.5345], ["O", 0.006, 0.5925, 0.2935], ["Zn", 0.1758, 0.8276, 0.1033], ["O", 0.5624, 0.0755, 0.3194], ["O", 0.9842, 0.9121, 0.9134], ["Zn", 0.502, 0.6653, 0.8817], ["O", 0.7746, 0.5445, 0.7004], ["O", 0.6892, 0.3109, 0.8326], ["O", 0.9875, 0.3491, 0.9443], ["O", 0.4361, 0.6972, 0.0258], ["O", 0.3854, 0.3828, 0.797], ["O", 0.3933, 0.4808, 0.1257], ["O", 0.5409, 0.6805, 0.7236], ["O", 0.7989, 0.2542, 0.338], ["O", 0.1055, 0.9643, 0.7139], ["O", 0.4644, 0.9025, 0.5371], ["Ti", 0.0609, 0.3402, 0.8016], ["Zn", 0.2388, 0.1042, 0.0428], ["O", 0.2194, 0.2525, 0.1027], ["Ti", 0.0832, 0.8561, 0.6147], ["Ti", 0.6379, 0.2134, 0.9827], ["Zn", 0.5889, 0.9845, 0.204], ["Zn", 0.043, 0.9809, 0.2046], ["Zn", 0.8779, 0.9957, 0.8398], ["O", 0.4147, 0.6667, 0.5], ["Zn", 0.7275, 0.4277, 0.5874], ["O", 0.1975, 0.0069, 0.1622], ["Zn", 0.2053, 0.0886, 0.755], ["Zn", 0.1088, 0.8426, 0.8428], ["O", 0.573, 0.447, 0.6619], ["O", 0.1069, 0.2096, 0.326], ["O", 0.5731, 0.5158, 0.8927], ["Ti", 0.6205, 0.9657, 0.9641], ["Ti", 0.4747, 0.5756, 0.608], ["O", 0.2464, 0.4549, 0.3224], ["Zn", 0.3557, 0.9268, 0.9098], ["O", 0.0778, 0.7356, 0.71], ["O", 0.9303, 0.0528, 0.2766], ["O", 0.3355, 0.0363, 0.6713], ["Zn", 0.4976, 0.3164, 0.5752], ["O", 0.8178, 0.4865, 0.9628], ["Ti", 0.7, 0.6773, 0.712], ["O", 0.9883, 0.158, 0.5243], ["O", 0.6037, 0.5028, 0.3119], ["O", 0.8058, 0.439, 0.1916], ["Ti", 0.5492, 0.3928, 0.8183], ["Ti", 0.2685, 0.4843, 0.8079], ["Zn", 0.8112, 0.4241, 0.8103], ["Zn", 0.1554, 0.5687, 0.2462], ["Zn", 0.2409, 0.1208, 0.288], ["Ti", 0.721, 0.3794, 0.2988], ["O", 0.6429, 0.1042, 0.8712], ["O", 0.5094, 0.2899, 0.9537], ["Zn", 0.8979, 0.8405, 0.023], ["Zn", 0.9436, 0.2111, 0.2601], ["Ti", 0.742, 0.6171, 0.9966], ["O", 0.0148, 0.8295, 0.1529], ["O", 0.1802, 0.5705, 0.5193], ["O", 0.241, 0.691, 0.166], ["O", 0.205, 0.3162, 0.5259], ["O", 0.3426, 0.5837, 0.6988], ["O", 0.9924, 0.3187, 0.1476], ["O", 0.9729, 0.8794, 0.5099], ["O", 0.2254, 0.8376, 0.5505], ["O", 0.1668, 0.4882, 0.0996], ["O", 0.407, 0.4435, 0.524], ["O", 0.769, 0.7975, 0.6398], ["O", 0.3068, 0.0948, 0.8985], ["O", 0.37, 0.2283, 0.2771], ["Zn", 0.5489, 0.4697, 0.1558], ["Zn", 0.0619, 0.5828, 0.6401], ["O", 0.5839, 0.877, 0.0938], ["Zn", 0.508, 0.7873, 0.4433], ["Zn", 0.9029, 0.2052, 0.6523], ["Zn", 0.3937, 0.2223, 0.8476], ["O", 0.8232, 0.0824, 0.7255], ["O", 0.5986, 0.312, 0.2033], ["Zn", 0.3082, 0.3608, 0.2018], ["Zn", 0.9252, 0.0254, 0.4362], ["O", 0.5745, 0.2719, 0.4373], ["O", 0.7643, 0.931, 0.9521], ["O", 0.5795, 0.7368, 0.312], ["O", 0.7701, 0.021, 0.4721], ["O", 0.8139, 0.6857, 0.3621], ["O", 0.9443, 0.6145, 0.5375], ["O", 0.1291, 0.4712, 0.732], ["O", 0.6165, 0.0415, 0.6545], ["O", 0.5137, 0.2292, 0.7152], ["Ti", 0.5188, 0.2181, 0.3037], ["Ti", 0.668, 0.6221, 0.3828], ["O", 0.7784, 0.252, 0.0428], ["O", 0.2724, 0.5872, 0.9169], ["Zn", 0.5473, 0.7297, 0.1488], ["O", 0.5956, 0.0906, 0.0689], ["Ti", 0.0755, 0.2665, 0.4596], ["O", 0.9255, 0.3521, 0.722], ["Ti", 0.3176, 0.6017, 0.0641], ["Ti", 0.8707, 0.3662, 0.0621], ["Zn", 0.9195, 0.7105, 0.2242], ["Ti", 0.6619, 0.1709, 0.7207], ["O", 0.8381, 0.7031, 0.0795], ["O", 0.7137, 0.7008, 0.8674], ["O", 0.7737, 0.4728, 0.432], ["O", 0.6287, 0.634, 0.5303], ["O", 0.2801, 0.0364, 0.418], ["Ti", 0.9266, 0.5308, 0.4128], ["Zn", 0.8626, 0.7578, 0.5074], ["O", 0.9967, 0.3988, 0.438], ["Zn", 0.4863, 0.966, 0.7013], ["Zn", 0.2741, 0.687, 0.5798], ["Zn", 0.7143, 0.1677, 0.4564]]}, "structure_after_r2scan": {"lattice_angstrom": [[12.202, -0.039, 0.044], [-0.039, 11.633, 0.134], [0.044, 0.134, 11.716]], "sites_fractional": [["Ti", 0.1174, 0.3599, 0.0511], ["O", 0.227, 0.8535, 0.9514], ["Ti", 0.2554, 0.4422, 0.4769], ["O", 0.1071, 0.2026, 0.7709], ["O", 0.6312, 0.5975, 0.0914], ["O", 0.1913, 0.3691, 0.9068], ["O", 0.509, 0.8995, 0.8683], ["Zn", 0.7523, 0.9597, 0.62], ["O", 0.7304, 0.26, 0.6011], ["Ti", 0.3274, 0.9632, 0.5421], ["O", 0.0064, 0.5909, 0.2952], ["Zn", 0.1766, 0.8298, 0.1084], ["O", 0.5717, 0.0727, 0.322], ["O", 0.9902, 0.9222, 0.9124], ["Zn", 0.5162, 0.6881, 0.8841], ["O", 0.765, 0.5433, 0.6959], ["O", 0.6831, 0.3154, 0.8295], ["O", 0.9899, 0.3608, 0.9455], ["O", 0.4356, 0.7058, 0.0295], ["O", 0.3819, 0.3787, 0.7977], ["O", 0.3923, 0.4826, 0.1279], ["O", 0.5365, 0.6907, 0.7141], ["O", 0.7923, 0.254, 0.3338], ["O", 0.1119, 0.9675, 0.7081], ["O", 0.4637, 0.9006, 0.5388], ["Ti", 0.063, 0.3406, 0.8018], ["Zn", 0.2389, 0.105, 0.0461], ["O", 0.2116, 0.2514, 0.1103], ["Ti", 0.0865, 0.857, 0.6114], ["Ti", 0.6407, 0.2155, 0.9842], ["Zn", 0.6085, 0.9768, 0.2116], ["Zn", 0.0448, 0.9859, 0.2088], ["Zn", 0.8833, 0.0021, 0.8377], ["O", 0.4176, 0.6641, 0.4898], ["Zn", 0.7154, 0.4299, 0.5825], ["O", 0.1971, 0.0027, 0.169], ["Zn", 0.2122, 0.0876, 0.7603], ["Zn", 0.111, 0.8472, 0.844], ["O", 0.5645, 0.4504, 0.6561], ["O", 0.1031, 0.1975, 0.3278], ["O", 0.5513, 0.5218, 0.8861], ["Ti", 0.6301, 0.9617, 0.9652], ["Ti", 0.4673, 0.5777, 0.61], ["O", 0.2415, 0.444, 0.324], ["Zn", 0.3605, 0.9184, 0.9128], ["O", 0.0745, 0.737, 0.7122], ["O", 0.9246, 0.049, 0.2727], ["O", 0.3411, 0.0228, 0.6863], ["Zn", 0.4897, 0.3143, 0.5724], ["O", 0.816, 0.4922, 0.9547], ["Ti", 0.6919, 0.6773, 0.7038], ["O", 0.9822, 0.1512, 0.5282], ["O", 0.6075, 0.5066, 0.3085], ["O", 0.8067, 0.4475, 0.1862], ["Ti", 0.5422, 0.3941, 0.8185], ["Ti", 0.2687, 0.4827, 0.8115], ["Zn", 0.8101, 0.422, 0.805], ["Zn", 0.154, 0.5669, 0.2512], ["Zn", 0.242, 0.1211, 0.2913], ["Ti", 0.7204, 0.3837, 0.2925], ["O", 0.6398, 0.1039, 0.8722], ["O", 0.5107, 0.2863, 0.9554], ["Zn", 0.904, 0.8486, 0.0251], ["Zn", 0.9366, 0.2111, 0.2622], ["Ti", 0.7448, 0.624, 0.997], ["O", 0.0175, 0.8318, 0.1535], ["O", 0.1777, 0.5709, 0.5122], ["O", 0.2425, 0.6916, 0.172], ["O", 0.1962, 0.3076, 0.5332], ["O", 0.3388, 0.5876, 0.6943], ["O", 0.9873, 0.3217, 0.1506], ["O", 0.9761, 0.8773, 0.5078], ["O", 0.2256, 0.8386, 0.5448], ["O", 0.1654, 0.4917, 0.1014], ["O", 0.397, 0.4392, 0.525], ["O", 0.7722, 0.7961, 0.6397], ["O", 0.3122, 0.0894, 0.9059], ["O", 0.3761, 0.2207, 0.2677], ["Zn", 0.5447, 0.4699, 0.1532], ["Zn", 0.0659, 0.5848, 0.6378], ["O", 0.602, 0.8717, 0.0976], ["Zn", 0.5178, 0.787, 0.4471], ["Zn", 0.8909, 0.2126, 0.6444], ["Zn", 0.3988, 0.2156, 0.8487], ["O", 0.8167, 0.0856, 0.7258], ["O", 0.6013, 0.3131, 0.1974], ["Zn", 0.3079, 0.3577, 0.2004], ["Zn", 0.9191, 0.022, 0.4358], ["O", 0.5677, 0.2704, 0.4348], ["O", 0.7711, 0.9329, 0.95], ["O", 0.5872, 0.7446, 0.3101], ["O", 0.7671, 0.0166, 0.47], ["O", 0.8172, 0.6913, 0.3609], ["O", 0.944, 0.6069, 0.5399], ["O", 0.1347, 0.4701, 0.7289], ["O", 0.6153, 0.0359, 0.6577], ["O", 0.5126, 0.227, 0.7148], ["Ti", 0.5206, 0.215, 0.2993], ["Ti", 0.6743, 0.6274, 0.3794], ["O", 0.7816, 0.256, 0.0365], ["O", 0.2751, 0.5901, 0.9177], ["Zn", 0.546, 0.7261, 0.1503], ["O", 0.6084, 0.0869, 0.073], ["Ti", 0.073, 0.2576, 0.4614], ["O", 0.928, 0.3495, 0.7254], ["Ti", 0.3192, 0.6075, 0.0657], ["Ti", 0.8717, 0.3722, 0.0585], ["Zn", 0.9215, 0.7125, 0.225], ["Ti", 0.6571, 0.1703, 0.7201], ["O", 0.8395, 0.708, 0.0797], ["O", 0.6995, 0.7025, 0.866], ["O", 0.7727, 0.4747, 0.4277], ["O", 0.6316, 0.6425, 0.5268], ["O", 0.2877, 0.0541, 0.4327], ["Ti", 0.9255, 0.5255, 0.4134], ["Zn", 0.8669, 0.7549, 0.5098], ["O", 0.9913, 0.3891, 0.4366], ["Zn", 0.4918, 0.9493, 0.7044], ["Zn", 0.2773, 0.6857, 0.562], ["Zn", 0.7057, 0.1629, 0.4508]]}, "run_times": ["r²SCAN and HSE06 on the channel's crystal in our DFT code (4 atoms): 11 s on 16 vCPUs (Intel Xeon).", "melt, quench and vibrations of the glass with PET-MAD, 6 runs (120 atoms): 2,623 to 2,769 s each on 4 vCPUs (AMD EPYC).", "r²SCAN relaxation of the glass in our DFT code, 6 runs (120 atoms): 228 to 1,535 s each on 16 vCPUs (AMD EPYC, Intel Xeon).", "levels of the glass in our DFT code, once with HSE06 and twice with dielectric-dependent PBE0, 6 runs (120 atoms): 412 to 1,030 s each on 16 vCPUs (AMD EPYC, Intel Xeon).", "melt and quench of the insulator on the channel with PET-MAD, 10 runs (304 atoms): 596 to 3,582 s each on 16 vCPUs (AMD EPYC, Intel Xeon).", "r²SCAN relaxation of the stack in our DFT code, 10 runs (394 atoms): 591 to 1,697 s each on 16 vCPUs (Intel Xeon)."]}